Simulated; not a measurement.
{"formula": "TaW3Mo8", "space_group": "Cmmm", "property": "optical response and colour of a metal", "method": {"name": "r²SCAN", "program": "dft", "known_error": "In our tests on 21 metals, its reflectance near 633 nm missed the measured one by 4 percentage points in the median, but by 19 to 28 in copper, TiN and AuAl₂, and in an earlier test by 38 in VN."}, "notes": ["The spectrum is that of independent particles, without local fields or spin–orbit coupling. The free electrons' damping isn't calculated, but taken as 0.1 eV. The transitions between bands are smeared by 0.1 eV, and their lifetimes, which would smooth peaks and dips, are left out.", "A reflectance is a flat surface's at normal incidence, and the colour is that of its mirror reflection in daylight. They and ε are means over polarisations. The film is free-standing and has that mean ε, and the sunlight is AM1.5G. The sphere is far smaller than the wavelength, and a value for a range is a mean over photon energy.", "The lowest plasmon is taken as the first energy at which ε₁ rises through zero with an ε₂ under 2, or under 5 if that zero is sharp. The strongest peak of energy loss can lie far higher. Over 8 eV ε₁ often grazes zero, so the plasmon can be many eV wide, and another zero could have counted. Its energy hasn't been tested against measurement."], "caution": "The crystal's structure or ground state is in some doubt; see the notes after the results.", "values": {"unscreened_plasma_energy_of_free_electrons_eV": 7.22, "least_unscreened_plasma_energy_over_polarisations_eV": 7.14, "polarisation_of_plasmon_and_onset": "none, as they are those of the mean ε", "lowest_plasmon_eV": 10.94, "interband_onset_eV": null, "reflectance_percent": {"450 nm": 59, "550 nm": 57, "633 nm": 60, "650 nm": 60}, "permittivity_at_633_nm": {"ε1": 0.13, "ε2": 30}, "interband_ε2": {"0.5 eV": 34, "0.75 eV": 25, "1 eV": 24, "1.25 eV": 24, "1.5 eV": 28, "2 eV": 28, "3 eV": 24, "5 eV": 23}, "colour_CIELAB": {"L*": 81, "a*": 2, "b*": -1, "C*": 2}, "sunlight_absorbed_by_an_opaque_piece_percent": 35, "daylight_through_a_10_nm_film_percent": 15, "width_of_hyperbolic_range_eV": 0.0, "absorption_of_a_small_sphere_in_water_um2_per_um3": {"400 to 700 nm": 9.5, "700 to 1350 nm": 4.4}, "mean_interband_ε2_from_800_to_2500_nm": 25}, "structure": {"cell": {"a": 4.475, "b": 9.506, "c": 8.959}, "sites": [["Ta", "2a", 0, 0, 0], ["W", "2d", 0, 0, 0.5], ["W", "4j", 0, 0.3333, 0.5], ["Mo", "4i", 0, 0.3309, 0], ["Mo", "4l", 0, 0.5, 0.2499], ["Mo", "8n", 0, 0.1674, 0.2525]], "relaxed_in": "r²SCAN", "starting_structure": "a calculated one from the Alexandria database"}, "ground_state": {"method": "r²SCAN", "program": "dft", "energy_above_hull_meV_per_atom": 11, "magnetic_order": "none"}, "notes_on_the_results": {"notes": ["The free electrons' plasma energy is 7.22 eV (7.2 along a, 7.4 along b and 7.1 along c). The mean ε₁ first rises through zero at 1.49 eV, but with an ε₂ of 29 that is too damped to count as a plasmon. The lowest zero that is sharp, or has little loss, is the plasmon at 10.94 eV.", "Up to 8 eV, the mean ε₂ of the transitions between bands has local peaks of 30 at 1.8 eV and 24 at 4.7 eV. It is already over 1 at 0.3 eV, the lowest energy that is looked at, so no onset is given. A clear window, in which it stays under 1 just above the plasmon, is looked for only where the plasmon lies under 5 eV.", "At 633 nm, by axis, ε is −0.18 + 29i along a, 0.72 + 31i along b and −0.15 + 29i along c.", "The absorption of a small sphere of it in water has no strong, clear peak between 0.5 and 5 eV, but rises to 22 μm² per μm³ by 5 eV. The sphere's plasmon needs ε₁ near −3.5 and a small ε₂.", "From 3.40 eV to 3.62 eV, ε₁ is negative for one polarisation and positive for another, and that is the widest of several such stretches. But to count as hyperbolic it has to be larger in size than ε₂ in both, and no such range is 0.05 eV wide. Within that stretch it comes nearest at 3.50 eV, where ε is −0.62 + 19i along a, 0.46 + 19i along b and 0.66 + 20i along c.", "The remaining notes are on the crystal's structure and ground state.", "Another structure of this formula, one built by analogy with a form of TaNb₃Mo₈, in space group Immm, lies 9 meV per atom below the crystal."]}, "run_times": {"this_property": ["r²SCAN single point with independent-particle optics (12 atoms, 320 k-points, 160-point k-mesh for the optics, 205 bands, k·p interpolation between the k-points): 4.6 min on 4 vCPUs (Intel Xeon)."]}}